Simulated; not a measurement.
{"formula": "PdSb2", "space_group": "Pa-3", "property": "surface energy and work function", "of": {"face": "(1 1 1)", "terminations": ["half a plane of Sb, with 3 Sb at 0.95 Å beneath it as cut", "half a plane of Sb, with Sb at 0.95 Å beneath it as cut"]}, "method": {"name": "r²SCAN on a slab", "program": "dft", "known_error": "In our r²SCAN tests, work functions were 0.2 eV too low on average and up to 0.7 (37 faces of 16 crystals), and five elements' mean surface energies within 21% of measurement; compounds' are untested."}, "notes": ["The surface stress is rough: in our test on one face of a metal, it went from 0.8 to 1.9 N/m with the mesh and the thickness.", "The cut leaves half of one plane on each side, and a face that ends in a whole plane can have very different values.", "The cut breaks 10.2 Pd–Sb (2.70 Å) and 3.4 Sb–Sb (2.85 Å) bonds per nm², for the two new faces together.", "The slab's two sides differ, so its energy and stress are their means, and any pair of numbers is in the order of the terminations.", "The slab is bare and stoichiometric. A learned potential (PET-OMat) chose its cut and starting positions, from which r²SCAN relaxed it, with its middle held. A reconstruction may have been missed, and no other thickness was tried.", "The values leave out spin–orbit coupling."], "caution": "Some of these results are doubtful; see the notes after them.", "values": {"mean_surface_energy_J_per_m2": 0.85, "work_function_eV": [4.53, 4.52], "mean_tensile_surface_stress_averaged_over_directions_N_per_m": 0.6, "outer_atoms_move_out_from_slab_middle_A": [{"Sb": {"least": -0.09, "greatest": 0.1}}, {"Sb": {"least": -0.43, "greatest": -0.25}}]}, "structure": {"cell": {"a": 6.525}, "sites": [["Pd", "4a", 0, 0, 0], ["Sb", "8c", 0.3741, 0.3741, 0.3741]], "relaxed_in": "r²SCAN", "starting_structure": "a measured one from the Crystallography Open Database", "slab": {"atoms": 72, "thickness_A": 11.3, "surface_cell": {"a": 9.23, "b": 15.98, "gamma": 90.0}}}, "ground_state": {"method": "r²SCAN", "program": "dft", "energy_above_hull_meV_per_atom": 0, "magnetic_order": "none"}, "notes_on_the_results": {"notes": ["Relaxing forms new Pd–Sb bonds of 2.84 Å in place of severed ones.", "It moves Sb atoms by up to 1.4 Å, so the values are of a face that has rearranged, and may no longer end as it was cut.", "Another cut of this face gives 0.86 J/m², as the mean of its two sides.", "Another cut of this face gives 0.92 J/m²."]}, "run_times": {"this_property": ["The learned potential PET-OMat, first guess at the structure, which DFT may not use (12 atoms): 8 s on 4 vCPUs (AMD EPYC).", "The learned potential PET-OMat, screening and relaxations of candidate slabs, 3 runs (at most 112 atoms): from 65 s (1 face) to 8.7 min (8 faces) on 16 vCPUs, summing to 11 min.", "r²SCAN relaxation in a fixed cell, 6 runs (cell with vacuum): from 31 s (36 atoms, 16 k-points, 6 steps) to 12 min (72 atoms, 12 k-points, 9 steps) on 16 vCPUs (AMD EPYC), summing to 18 min.", "r²SCAN single point, 9 runs: from 26 s (36 atoms, 36 k-points, cell with vacuum) to 4.3 min (72 atoms, 24 k-points, cell with vacuum) on 16 vCPUs (AMD EPYC), summing to 13 min.", "r²SCAN single point (12 atoms, 648 k-points): 62 s on 4 vCPUs (AMD EPYC).", "Together these used 11 vCPU-hours.", "These runs were for 6 cuts of its faces together."]}}